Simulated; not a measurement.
{"formula": "C12H36Br2P4Tc", "space_group": "I-42m", "property": "electric field gradients and quadrupole couplings", "method": {"name": "r²SCAN+rVV10", "program": "dft", "known_error": "In our tests on 74 crystals, none a known magnet or with a U, 83 quadrupole couplings lay typically 10% from the measured ones, but small ones can be far off, and in four salts with nearly degenerate d orbitals Fe's Mössbauer splittings were mostly 1.6 to 3 times too large."}, "notes": ["The gradients are for atoms at rest. Vzz is the tensor's principal value of largest size. A coupling is the size of eQVzz/h, for the isotope's tabulated quadrupole moment Q (Stone, IAEA, INDC(NDS)-0833, 2021). A site's number counts its element's sites in the structure's order.", "Our tests had no ²H. Where water or a CH₃, NH₃ or NH₄ group turns, a measured coupling is an average, and can be far smaller.", "The remaining notes are on the crystal's structure and ground state.", "Without a U, the gap in r²SCAN+rVV10 of a compound with moments on an open d shell can be several times too narrow.", "r²SCAN+rVV10 can choose the wrong magnetic order, or give one to a crystal that really has none."], "caution": "The crystal's structure or ground state is in some doubt; see the notes after the results.", "values": {"sites": {"Tc": {"Vzz_1e21_V_per_m2": -27.8, "asymmetry": 0.68, "isotope": "99Tc", "quadrupole_coupling_size_MHz": 86.7, "highest_NQR_line_MHz": 13.9}, "C1": {"Vzz_1e21_V_per_m2": 0.56, "asymmetry": 0.05}, "C2": {"Vzz_1e21_V_per_m2": 0.63, "asymmetry": 0.61}, "P": {"Vzz_1e21_V_per_m2": -9.12, "asymmetry": 0.08}, "H1": {"Vzz_1e21_V_per_m2": 2.82, "asymmetry": 0.01, "isotope": "2H", "quadrupole_coupling_size_MHz": 0.195, "highest_NQR_line_MHz": 0.147}, "H2": {"Vzz_1e21_V_per_m2": 2.96, "asymmetry": 0.01, "isotope": "2H", "quadrupole_coupling_size_MHz": 0.205, "highest_NQR_line_MHz": 0.154}, "H3": {"Vzz_1e21_V_per_m2": 2.81, "asymmetry": 0.01, "isotope": "2H", "quadrupole_coupling_size_MHz": 0.194, "highest_NQR_line_MHz": 0.146}, "H4": {"Vzz_1e21_V_per_m2": 2.76, "asymmetry": 0.01, "isotope": "2H", "quadrupole_coupling_size_MHz": 0.191, "highest_NQR_line_MHz": 0.144}, "H5": {"Vzz_1e21_V_per_m2": 2.87, "asymmetry": 0.01, "isotope": "2H", "quadrupole_coupling_size_MHz": 0.199, "highest_NQR_line_MHz": 0.149}, "Br": {"Vzz_1e21_V_per_m2": 31.1, "asymmetry": 0.2, "Vzz_axis": "along c (towards a neighbouring Tc)", "isotope": "79Br", "quadrupole_coupling_size_MHz": 232, "highest_NQR_line_MHz": 117}}}, "structure": {"cell": {"a": 9.357, "c": 11.961}, "sites": [["Tc", "2a", 0, 0, 0], ["C", "8i", 0.2338, 0.2338, 0.4138], ["C", "16j", 0.1262, 0.3347, 0.1164], ["P", "8i", 0.1795, 0.1795, 0.0326], ["H", "8i", 0.1549, 0.1549, 0.441], ["H", "16j", 0.05, 0.4007, 0.0714], ["H", "16j", 0.0754, 0.2966, 0.1928], ["H", "16j", 0.1008, 0.2803, 0.6377], ["H", "16j", 0.1859, 0.3187, 0.8621], ["Br", "4e", 0, 0, 0.2187]], "relaxed_in": "r²SCAN+rVV10", "starting_structure": "a calculated one from the Materials Project"}, "ground_state": {"method": "r²SCAN+rVV10", "program": "dft", "energy_above_hull_meV_per_atom": 39, "magnetic_order": "ferromagnetic", "kind_of_order_is_decided_in_this_method": false}, "notes_on_the_results": {"notes": ["By Löwdin's projections, Br's p orbital along the axis of Vzz holds 1.67 electrons, and the two across it 1.93 each on average. These counts move charge from anions to cations, so they compare only between sites with like neighbours, and to about 0.03 electron. In our tests such counts followed large changes of a gradient, but not always those of about 10%.", "The gradients are those of the magnetic state, whose order, uneven filling of the orbitals or slight distortion can give a site a gradient or an asymmetry that the structure's symmetry forbids. Where it makes a site's atoms differ, the largest is given. Vzz runs from +27.5 to +31.1 at Br, from +0.40 to +0.56 at C1, from +0.47 to +0.63 at C2 and from −9.12 to −8.25 at P. An NQR line leaves out the hyperfine field of that order, which would split it.", "The remaining notes are on the crystal's structure and ground state.", "The magnetic order is undecided, since the lowest states are too close to rank with confidence.", "A distortion to a lower symmetry strains the crystal by up to 1.2% and shifts atoms by up to 0.09 Å, which is averaged out in the structure that is given."]}, "run_times": {"this_property": ["r²SCAN+rVV10 single point with electric field gradients (110 atoms, 45 k-points, spin-polarised): 3.2 min on 16 vCPUs (Intel Xeon).", "r²SCAN+rVV10 single point (110 atoms, 45 k-points, spin-polarised): 3.4 min on 16 vCPUs (Intel Xeon).", "Together these used 1.8 vCPU-hours."]}}